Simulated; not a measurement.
{"formula": "Mg2GeO4", "space_group": "Pnma", "property": "elastic stiffness", "method": {"name": "r²SCAN, from the stresses under strains of about 1% with the atoms relaxed, at 0 K", "program": "dft", "known_error": "In our tests of r²SCAN on semiconductors and insulators without moments, the bulk modulus was typically 6% from the measured one (167 crystals), and the shear modulus 4%, mostly too high (57)."}, "notes": ["The constants are the independent ones, in Voigt's notation, with x along a and y in the plane of a and b.", "The first three moduli are a polycrystal's, as Hill's means of Reuss's and Voigt's bounds, and they give the sound speeds and the Debye temperature. The hydrostatic bulk modulus is a single crystal's, in the limit of zero pressure. The minimum conductivity is Cahill's estimate of what vibrations alone would carry in the same solid fully disordered, at high temperature, and isn't the crystal's.", "An elastically stable crystal can still have unstable vibrations.", "The remaining notes are on the crystal's structure and ground state.", "A real form can lie above another if it is made at high pressure or temperature. DFT can also misrank two forms, as r²SCAN puts rutile above anatase, and hcp Co above bcc.", "The gap in r²SCAN is typically 20 to 30% too narrow, by our tests."], "structure": {"cell": {"a": 10.293, "b": 6.023, "c": 4.913}, "sites": [["Mg", "4a", 0, 0, 0], ["Mg", "4c", 0.2243, 0.25, 0.4928], ["Ge", "4c", 0.4053, 0.25, 0.9356], ["O", "4c", 0.06, 0.25, 0.7292], ["O", "4c", 0.4082, 0.25, 0.2883], ["O", "8d", 0.1647, 0.521, 0.2661]], "relaxed_in": "r²SCAN", "starting_structure": "a calculated one from the Materials Project"}, "values": {"bulk_modulus_GPa": 123, "shear_modulus_GPa": 74.5, "young_modulus_GPa": 186, "poisson_ratio": 0.25, "elastically_stable": true, "elastic_constants_GPa": {"C11": 195, "C12": 66.1, "C13": 65.4, "C22": 221, "C23": 64.9, "C33": 323, "C44": 67.1, "C55": 73.7, "C66": 59.8}, "density_g_per_cm3": 4.04, "hydrostatic_bulk_modulus_GPa": 121, "bulk_modulus_bounds_GPa": [121, 126], "shear_modulus_bounds_GPa": [72.6, 76.3], "universal_anisotropy_index": 0.29, "bulk_over_shear_modulus": 1.66, "young_moduli_along_x_y_z_GPa": [168, 193, 292], "linear_compressibilities_along_x_y_z_per_TPa": [3.54, 2.94, 1.79], "longitudinal_sound_speed_km_per_s": 7.43, "transverse_sound_speed_km_per_s": 4.29, "mean_sound_speed_km_per_s": 4.77, "debye_temperature_K": 640, "minimum_lattice_thermal_conductivity_W_per_m_K": 1.8}, "measured": ["The measured bulk modulus is 124.6 GPa, with the pressure derivative fixed at a computed 3.86, at room temperature, by x-ray diffraction under pressure, on a powder (Valli Divya et al., arXiv:2309.11336, 2023).", "The measured longitudinal speed of sound is 7.4 km/s, under a pressure of 0.75 GPa, at room temperature, by ultrasonic pulse superposition, on a polycrystal (Liebermann, Geophysical Journal of the Royal Astronomical Society, 1975).", "The measured transverse speed of sound is 4.22 km/s, under a pressure of 0.75 GPa, at room temperature, by ultrasonic pulse superposition, on a polycrystal (Liebermann, Geophysical Journal of the Royal Astronomical Society, 1975).", "Crystals usually soften as they warm, so a modulus that is measured at room temperature tends to lie below the true one at 0 K.", "Measured: bulk modulus 120 GPa (olivine, single crystal, 298 K, adiabatic).", "Measured: bulk modulus 122.6 GPa (olivine, 298 K).", "Measured: density 4.04 g/cm³ (olivine).", "Measured: density 4.029 g/cm³ (olivine, single crystal, 298 K).", "Measured: longitudinal speed of sound 7.4 km/s (olivine structure, polycrystal, bulk density 3.97 g/cm3).", "Measured: longitudinal speed of sound 7.4 km/s (olivine structure, polycrystal, bulk density 4.028 g/cm3).", "Measured: shear modulus 72 GPa (olivine, single crystal, 298 K, isotropic average).", "Measured: transverse speed of sound 4.22 km/s (olivine structure, polycrystal, bulk density 3.97 g/cm3)."], "ground_state": {"method": "r²SCAN", "program": "dft", "energy_above_hull_meV_per_atom": 18, "magnetic_order": "none"}, "notes_on_the_results": {"notes": ["The remaining notes are on the crystal's structure and ground state.", "The crystal lies 18 meV per atom above another structure of this formula, a measured one (COD 9010486) in space group Fd-3m."]}, "run_times": {"this_property": ["r²SCAN relaxation in a fixed cell for the elastic constants, 7 runs (28 atoms, 72 k-points): from 11 s (2 steps) to 60 s (6 steps) on 16 vCPUs, summing to 4.0 min."]}}